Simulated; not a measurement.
{"formula": "Y2AlVO6", "space_group": "P2_1/c", "property": "relaxed structure and formation energy", "method": {"name": "r²SCAN+U (U = 1 eV on V)", "program": "dft", "known_error": "On oxides and halides with a U in our tests, it missed measured formation enthalpies by 0.03 eV per atom and volumes by 1% on average. Its competing phases and elements may have used any of our builds. Put on one zero, their energies agreed within 0.13 meV per atom in nine of ten, but about one magnetic run in fifty ended in another state."}, "notes": ["A learned potential took the relaxation's first steps, and DFT finished it. No distortion of lower symmetry was looked for, except any that an order of spins or orbitals brings, so the crystal may be unstable against one.", "The hull is built from a list of measured and predicted phases of these elements, in the same method. Most of those were relaxed by a learned potential and then loosely by DFT, which in a few left the potential's cell as it was.", "The energies of the metals with a U, and of O₂, F₂ and Cl₂, each have a shift that is fitted to measured formation enthalpies.", "A label such as O1 counts that element's sites, in the structure's order.", "The formation energy is relative to hcp Y (ferromagnetic in r²SCAN, unlike the real metal; the moments lower that metal by about 40 meV per Y atom), fcc Al, V's fitted energy and O₂'s fitted energy.", "Our list of phases has no other structure of this formula, so none was compared.", "Its gap is called direct or indirect in the zone of the magnetic cell, which is twice as large as the crystal's primitive cell and folds its bands.", "In our tests on oxides, the gap in r²SCAN with a U missed measured ones by 0.5 eV on average, and was about as often too wide as too narrow.", "r²SCAN+U can choose the wrong magnetic order, or give one to a crystal that really has none."], "caution": "Some of these results are doubtful; see the notes after them.", "values": {"formation_energy_eV_per_atom": -3.5, "energy_above_hull_meV_per_atom": 6, "band_gap_eV": 1.52, "gap_is_direct": false, "least_direct_gap_eV": 1.55, "density_g_per_cm3": 5.44, "volume_Å3_per_atom": 10.73, "magnetic_order": "antiferromagnetic", "kind_of_order_is_decided_in_this_method": false, "net_moment_μB_per_formula_unit": 0.0, "dimensions_of_bonding": 3, "is_polar": false, "nearest_neighbours_Å": {"Al–O": 1.9, "V–O": 1.99, "Y–O": 2.25}, "neighbours": {"Y": "8 O at 2.25 to 2.63 Å [1 more O at 3.10 Å]", "Al": "6 O (4 at 1.90 and 2 at 1.93 Å) [AlO₆ octahedron]", "V": "6 O (2 at 1.99, 2 at 2.01 and 2 at 2.05 Å) [VO₆ octahedron]", "O1": "1 Al at 1.90 Å, 1 V at 2.05 Å and 3 Y (1 at 2.27, 1 at 2.47 and 1 at 2.63 Å)", "O2": "1 Al at 1.93 Å, 1 V at 2.01 Å (Al–O–V 149°) and 3 Y (1 at 2.28, 1 at 2.47 and 1 at 2.63 Å)", "O3": "1 Al at 1.90 Å, 1 V at 1.99 Å (Al–O–V 147°) and 2 Y at 2.25 and 2.31 Å"}, "shortest_distances_of_other_pairs_Å": {"Y–Al": 3.03, "Y–V": 3.04, "Y–Y": 3.67, "Al–V": 3.73}, "lowest_mixture_of_other_formulas": [{"formula": "YAlO3", "space_group": "Pnma", "share_of_atoms": 0.5, "formation_energy_eV_per_atom": -3.727, "structure_is_from": "the Materials Project"}, {"formula": "YVO3", "space_group": "Pnma", "share_of_atoms": 0.5, "formation_energy_eV_per_atom": -3.285}], "energy_above_that_mixture_meV_per_atom": 6}, "structure": {"cell": {"a": 5.244, "b": 5.482, "c": 9.107, "beta": 124.97}, "sites": [["Y", "4e", 0.2314, 0.0631, 0.749], ["Al", "2a", 0, 0, 0], ["V", "2d", 0.5, 0, 0.5], ["O", "4e", 0.1319, 0.211, 0.4459], ["O", "4e", 0.2475, 0.6963, 0.4502], ["O", "4e", 0.3438, 0.0309, 0.2441]], "relaxed_in": "r²SCAN+U (U = 1 eV on V)", "before_relaxation": {"source": "a calculated one from the Alexandria database", "space_group": "P2_1/c", "cell": {"a": 5.287, "b": 5.553, "c": 9.23, "beta": 124.87}, "sites": [["Y", "4e", 0.2311, 0.0642, 0.7492], ["Al", "2a", 0, 0, 0], ["V", "2d", 0.5, 0, 0.5], ["O", "4e", 0.1332, 0.2092, 0.4453], ["O", "4e", 0.2437, 0.6938, 0.4482], ["O", "4e", 0.3453, 0.0327, 0.2424]]}}, "notes_on_the_results": {"notes": ["The lowest orders that were compared lie within 1 meV per magnetic atom of each other, so in this method the crystal would order only below about 10 K, if at all, unless other pairs of spins couple more strongly.", "Through its 8 O, Y shares faces with 1 Al and 1 V, edges with 4 Y, 2 Al and 2 V, and corners with 6 Y, 1 Al and 1 V. Through its 6 O, Al shares faces with 2 Y, edges with 4 Y, and corners with 2 Y and 6 V. Through its 6 O, V shares faces with 2 Y, edges with 4 Y, and corners with 2 Y and 6 Al.", "The magnetic order is undecided, since the lowest states are too close to rank with confidence.", "The gap depends on the order: in r²SCAN+U and on the same k-points, another state, with a net moment of 2.0 μB per formula unit, has a gap that is 0.19 eV narrower.", "Occupations of the d shells' natural orbitals, out of 1 for each spin, with U = 1 eV on V: V, majority 0.98 × 2, 0.27, 0.23, 0.14 and minority 0.23, 0.21, 0.11, 0.08 × 2.", "The electrons with a U may settle in several states, and this is the lowest that a search found in this cell."]}, "run_times": {"relaxation_and_ground_state": ["The learned potential PET-OMat, first guess at the structure, which DFT may not use (20 atoms): 8 s on 4 vCPUs (Intel Xeon).", "r²SCAN+U single point, 8 runs: from 9 s (20 atoms, 48 k-points, light settings) to 41 s (40 atoms, 12 k-points, spin-polarised, light settings) on 4 vCPUs (AMD EPYC), summing to 3.3 min.", "r²SCAN+U single point, 14 runs (spin-polarised): from 11 s (20 atoms, 48 k-points, light settings) to 91 s (40 atoms, 96 k-points) on 16 vCPUs (AMD EPYC), summing to 7.8 min.", "r²SCAN+U search for the lowest filling of the orbitals, 2 runs (spin-polarised, light settings): 4.0 min (40 atoms, 6 k-points) and 5.6 min (20 atoms, 12 k-points) on 4 vCPUs (AMD EPYC).", "r²SCAN+U relaxation (20 atoms, 48 k-points, spin-polarised, 11 steps): 33 s on 16 vCPUs (AMD EPYC).", "r²SCAN+U single point with band energies, 3 runs (40 atoms, 96 k-points, spin-polarised): from 81 s (bands at 22 k-points) to 2.2 min (bands at 69 k-points) on 16 vCPUs (AMD EPYC), summing to 5.7 min.", "Together these used 4.6 vCPU-hours."]}}